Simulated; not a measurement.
{"formula": "LaPd", "space_group": "Cmcm", "property": "optical response and colour of a metal", "method": {"name": "r²SCAN", "program": "dft", "known_error": "In our tests on 21 metals, its reflectance near 633 nm missed the measured one by 4 percentage points in the median, but by 19 to 28 in copper, TiN and AuAl₂, and in an earlier test by 38 in VN."}, "notes": ["The spectrum is that of independent particles, without local fields or spin–orbit coupling. The free electrons' damping isn't calculated, but taken as 0.1 eV. The transitions between bands are smeared by 0.1 eV, and their lifetimes, which would smooth peaks and dips, are left out.", "A reflectance is a flat surface's at normal incidence, and the colour is that of its mirror reflection in daylight. They and ε are means over polarisations. The film is free-standing and has that mean ε, and the sunlight is AM1.5G. The sphere is far smaller than the wavelength, and a value for a range is a mean over photon energy. The dip is the lowest clear local minimum from 390 to 750 nm, and its place is only rough.", "r²SCAN misplaces the f levels of La, so the transitions from or to them are unreliable.", "The lowest plasmon is taken as the first energy at which ε₁ rises through zero with an ε₂ under 2, or under 5 if that zero is sharp. The strongest peak of energy loss can lie far higher. Over 8 eV ε₁ often grazes zero, so the plasmon can be many eV wide, and another zero could have counted. Its energy hasn't been tested against measurement."], "structure": {"cell": {"a": 3.97, "b": 11.091, "c": 4.653}, "sites": [["La", "4c", 0, 0.1345, 0.25], ["Pd", "4c", 0, 0.4121, 0.25]], "relaxed_in": "r²SCAN", "starting_structure": "a calculated one from the Materials Project"}, "values": {"unscreened_plasma_energy_of_free_electrons_eV": 4.83, "least_unscreened_plasma_energy_over_polarisations_eV": 4.17, "polarisation_of_plasmon_and_onset": "along c", "lowest_plasmon_eV": 10.71, "interband_onset_eV": null, "reflectance_percent": {"450 nm": 39, "550 nm": 49, "633 nm": 51, "650 nm": 51}, "permittivity_at_633_nm": {"ε1": -0.49, "ε2": 16}, "dip_in_reflectance": {"wavelength_nm": 460, "reflectance_percent": 38}, "interband_ε2": {"0.5 eV": 31, "0.75 eV": 22, "1 eV": 16, "1.25 eV": 14, "1.5 eV": 16, "2 eV": 15, "3 eV": 12, "5 eV": 8.1}, "plasmonic_quality_−ε1/ε2_at_633_nm": 0.03, "colour_CIELAB": {"L*": 75, "a*": -2, "b*": 9, "C*": 9}, "sunlight_absorbed_by_an_opaque_piece_percent": 46, "daylight_through_a_10_nm_film_percent": 31, "width_of_hyperbolic_range_eV": 0.0, "absorption_of_a_small_sphere_in_water_um2_per_um3": {"400 to 700 nm": 19, "700 to 1350 nm": 7.8}, "mean_interband_ε2_from_800_to_2500_nm": 18}, "ground_state": {"method": "r²SCAN", "program": "dft", "energy_above_hull_meV_per_atom": 0, "magnetic_order": "none"}, "notes_on_the_results": {"notes": ["The free electrons' plasma energy is 4.83 eV (4.7 along a, 4.2 along b and 5.5 along c). The plasmon is given for light polarised along c, where the crystal conducts best. That polarisation's ε₁ first rises through zero at 2.07 eV, but with an ε₂ of 12 that is too damped to count as a plasmon. The lowest zero that is sharp, or has little loss, is the plasmon at 10.71 eV.", "Up to 8 eV, the mean ε₂ of the transitions between bands has local peaks of 18 at 1.7 eV and 12 at 3.0 eV. For light polarised along c, the ε₂ of the transitions between bands is already over 1 at 0.3 eV, the lowest energy that is looked at, so no onset is given. A clear window, in which it stays under 1 just above the plasmon, is looked for only where the plasmon lies under 5 eV.", "At 633 nm, by axis, ε is −0.78 + 15i along a, 0.47 + 21i along b and −1.2 + 12i along c. Depending on the polarisation, it reflects 50% along a, 54% along b and 47% along c, a contrast of 7 points.", "Between 0.5 and 5 eV, a small sphere of it in water absorbs with its most prominent peak at 2.60 eV, where its cross-section for each volume is 25 μm² per μm³ and ε is −2.2 + 9.6i for the polarisation that absorbs most. By 5 eV that cross-section has risen further, to 65. The sphere's plasmon needs ε₁ near −3.5 and a small ε₂.", "From 1.18 eV to 1.99 eV, ε₁ is negative for one polarisation and positive for another, and that is the widest of several such stretches. But to count as hyperbolic it has to be larger in size than ε₂ in both, and no such range is 0.05 eV wide. Within that stretch it comes nearest at 1.35 eV, where ε is −0.47 + 20i along a, 7.0 + 15i along b and −6.0 + 12i along c."]}, "run_times": {"this_property": ["r²SCAN single point with independent-particle optics (4 atoms, 576 k-points, 63 empty bands): 4.6 min on 4 vCPUs (AMD EPYC)."]}}